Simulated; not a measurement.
{"film": "amorphous In–Zn oxide (In:Zn = 1:2)", "defect": "one H in an oxygen vacancy", "method": "Plane-wave PAW DFT in VASP 6.6.1, with the potentials In_d, Ga_d_GW, Zn, O and H, at 450 eV, in a periodic amorphous cell of about 72 metal atoms, made self-consistent at the one k-point (¼, ¼, ¼). Each run begins with a rough one in PBEsol, which in a charged cell gives a BRMIX warning, as it starts from neutral atoms. Every run is a single point at a structure that r²SCAN relaxed in our DFT code, in a cell that a learned potential had quenched. A defect's structure is a minimum from a search about one site. It needn't be the lowest there, nor its charge the stable one. The cell has one defect for about 100 O, and a uniform background cancels any charge. Its O are matched to the perfect film's by the least movement, which also names any vacant site, and a distance from the defect is from the nearest of that site and its H. r²SCAN and LAK are meta-GGAs, and HSE06 is a screened hybrid. A shift is a core electron's binding energy, as XPS sees it, less its element's mean in the perfect cell. An initial-state shift has no hole, and is that of the depth of r²SCAN's 1s level, for the metals too. A shift with the hole comes from the cost in total energy of taking an electron from one atom's O 1s, In 3d, Ga 2p or Zn 2p shell and out of the cell, while the valence electrons relax, without spin, and the atoms and the other core electrons are held. That cost less the 1s level's depth is set against its mean over eight O, or two atoms of that metal, drawn at random from the perfect cell, and the difference is added to the initial-state shift. A defect's cell is aligned with the perfect one on the levels of the half of the atoms that lie furthest from the defect. The atoms described are any hydroxyl's O, the nearest metal to any H on metal and, where electrons are trapped, the nearby metal or pair of metals whose spheres gain most s electrons in r²SCAN. Beside an H, those must also match the metals that hold the electrons in our DFT code. If that leaves no O or no metal, the most changed one is added, which is that within 4 Å whose 1s level the defect moves most, up or down. In, Ga and Zn count as bonded to O within 2.65, 2.35 and 2.5 Å, and to H within 2.45, 2.2 and 2.25, and H to O within 1.3.", "film's_making": "The film is modelled by 7 cubic, periodic and stoichiometric cells of 156 atoms, with no surface and no hydrogen of their own. A learned potential cooled each from a melt, at 10 K/ps from 1,900 to 700 K, at no pressure. 1 more of this film's cells was dropped for beginning to crystallise. r²SCAN relaxed the cells to zero pressure, though a cube keeps a shear stress of about 1 GPa, and aged them: it put a vacancy (neutral, and +2) or a proton at each O, or a hydride beside each metal atom, relaxed, undid that and relaxed again, and kept any form that was over 0.04 eV lower with no O–O or metal–metal bond. A wider search can still find lower ones. A sputtered or ALD film isn't made so, and its structure may differ.", "known_errors": "An initial-state shift can have the wrong sign beside a defect: in our first 450 or so defects, r²SCAN's hole added 0.4 to 1.0 eV at a hydroxyl, and took 0.3 to 1.0 eV from a metal with trapped electrons, 0.2 ± 0.1 from a hydride's metal and 0.1 ± 0.2 from an O beside a vacancy. Beside a charged defect that was alone, with no free carriers, the shifts would be roughly 0.2 eV higher for each positive charge and lower for each negative one, which can be 100% of them, and that isn't added. The few drawn atoms leave the zero of the shifts with a hole unsure by about 0.04 eV, or 8% of a shift of 0.5 eV. In five defects' cells, a cutoff of 600 eV or four k-points moved r²SCAN's shifts by at most 0.01 eV, or 2% of their mean size. Between gases, such shifts were within about 5% of those of PySCF with all electrons, though each metal had only two or three gases. No larger cell was tried, and no second code has repeated a film.", "lab_check": "Against hydroxyls' measured O 1s shifts in eight crystalline hydroxides and oxyhydroxides, r²SCAN's were 14% (0.16 eV) off on average, mostly too small, which passes our bar of 25%. LAK's and HSE06's were 12% off. In amorphous InGaZnO₄, ZnGa₂O₄ and ZnAl₂O₄, seven separations of O 1s from a metal's line, less the same in that metal's own oxide, were 92% (0.23 eV) off in r²SCAN, which misses that bar, though the sources themselves scatter by 0.1 to 0.3 eV. The shifts of metal–metal bonds in GaSe and InSe had the right sign and were 33% too small, but are too few for a test. No shift at a vacancy or a hydride was checked.", "series": "XPS shifts: single H atoms in oxygen vacancies in amorphous In–Zn oxide (In:Zn = 1:2)", "cell": {"name": "cell 5, site 111", "atoms_with_no_defect": "In24 Zn48 O84", "side_Å": 12.48, "film's_density_g/cm³": 6.17}, "charge": "+1", "hydrogen_is": "H on metal", "metals_about_the_vacant_site_in_the_perfect_film": "InZn3", "atoms_within_4_Å_of_the_defect_or_described_below,_by_their_numbers_in_this_cell,_xyz_in_Å": "the vacant site: 0.49 0.49 -0.20; H 155: 0.00 0.00 0.00; Zn 40: -0.19 0.27 1.60; Zn 41: 1.08 -1.33 -0.12; O 99: 2.17 1.54 0.66; In 14: -0.79 2.28 -1.10; O 82: 1.07 1.96 -2.09; Zn 50: 2.72 1.83 -1.13; O 112: -1.25 0.60 -2.50; O 144: -0.25 -2.87 -0.13; O 135: 1.38 -1.67 -1.99; In 8: 0.62 -0.08 -3.12; O 109: -2.00 0.56 2.14; O 107: -0.50 3.13 0.83; O 105: 0.54 -1.15 2.79; O 73: 2.73 -1.43 0.88; Zn 54: -2.08 -2.54 0.40; Zn 52: 3.34 0.32 1.55; In 0: 1.51 3.02 1.87; O 78: 0.35 1.73 3.03; O 152: -3.21 -1.28 -0.47; Zn 56: -3.16 0.21 -1.72; O 93: -2.96 1.97 -0.80; O 113: 3.81 0.38 -1.76; Zn 33: -3.45 1.45 0.99; In 18: -0.08 -3.29 -2.25; Zn 59: 1.95 -2.47 2.44", "about_this_form": ["The film doesn't go back once this defect is undone, so its changes include a lasting rearrangement."], "atoms": [{"line": "O 1s of atom 135", "is": "the most changed O within 4 Å", "neighbours_(and_how_many_O_each_metal_has)": "Zn at 1.92 Å (3 O), In at 2.10 Å (5 O), Zn at 2.11 Å (5 O), In at 2.19 Å (5 O)", "from_the_defect_Å": 2.94, "in_the_perfect_film": "Zn at 1.97 Å (4 O), In at 2.06 Å (4 O), Zn at 2.11 Å (4 O), In at 2.25 Å (5 O)", "moved_from_there_Å": 0.23, "initial-state_shift_in_r²SCAN_eV": 0.08, "of_which_the_change_from_the_perfect_film_eV": -0.32, "shift_with_the_hole_eV": {"r²SCAN": 0.14, "LAK": 0.12, "HSE06": 0.16}}, {"line": "Zn 2p of atom 40", "is": "the nearest metal to an H on metal", "neighbours": "O at 1.91, 1.99 and 2.11 Å; H at 1.63 Å; nearest metal Zn at 2.67 Å", "from_the_defect_Å": 1.63, "in_the_perfect_film": "O at 1.90, 1.92, 1.99 and 2.14 Å; nearest metal Zn at 2.72 Å", "moved_from_there_Å": 0.1, "initial-state_shift_in_r²SCAN_eV": 0.79, "of_which_the_change_from_the_perfect_film_eV": 0.56, "shift_with_the_hole_eV": {"r²SCAN": 0.44, "LAK": 0.42, "HSE06": 0.4}}], "other_atoms_within_4_Å": {"columns": "the atom (and its neighbours), its distance from the defect in Å, its initial-state shift in r²SCAN, and the change in that from the perfect film, in eV", "rows": ["Zn 41 (3 O and 1 H, was 4 O) 1.72 0.66 0.39", "O 99 (InZn2, was InZn3) 2.16 -0.32 -0.19", "In 14 (5 O, was 6 O) 2.37 0.13 0.11", "O 82 (In2Zn2, was InZn3) 2.46 0.20 0.23", "Zn 50 (4 O) 2.76 -0.17 -0.06", "O 112 (In2Zn2) 2.86 0.06 -0.31", "O 144 (InZn3) 2.88 0.39 -0.26", "In 8 (5 O, was 4 O) 2.98 0.02 -0.13", "O 109 (InZn3) 2.98 -0.10 -0.02", "O 107 (In2Zn, was In3Zn) 3.00 -0.09 -0.02", "O 105 (Zn4) 3.06 0.20 -0.10", "O 73 (InZn3) 3.15 0.29 -0.11", "Zn 54 (4 O) 3.31 -0.11 -0.16", "Zn 52 (4 O) 3.36 -0.17 -0.24", "In 0 (5 O) 3.42 -0.06 0.01", "O 78 (In2Zn2) 3.47 0.01 -0.04", "O 152 (Zn4) 3.49 -0.26 -0.09", "Zn 56 (5 O, was 4 O) 3.60 -0.52 -0.28", "O 93 (InZn3) 3.64 0.18 -0.04", "O 113 (InZn3) 3.67 -0.12 -0.14", "Zn 33 (4 O) 3.87 -0.02 -0.01", "In 18 (5 O) 3.98 0.33 -0.19", "Zn 59 (4 O) 3.98 0.33 -0.12"]}, "initial-state_shifts_in_r²SCAN_of_the_cell's_83_O": {"mean_change_from_the_perfect_film_of_the_13_within_4_Å_eV": -0.11, "greatest_eV": {"here": 0.74, "at_the_same_sites_in_the_perfect_film": 0.74}, "number_over_+0.8_eV": {"here": 0, "at_the_same_sites_in_the_perfect_film": 0}}, "rough_addition_to_the_shifts_beside_the_defect_if_it_were_alone,_with_no_background_or_free_carriers,_as_a_point_charge_in_the_film's_calculated_static_permittivity_eV": 0.19, "mean_seconds_for_one_hole_on_16_vCPUs,_with_the_last_two_starting_from_r²SCAN's_orbitals": {"the start in PBEsol": 222, "r²SCAN": 356, "LAK": 458, "HSE06": 2073}, "run_times": ["r²SCAN ground state, with core levels and field gradients, in VASP, 2 runs (156 atoms): 573 to 688 s each on 16 vCPUs (AMD EPYC).", "single points with a core hole in r²SCAN, then LAK, then HSE06, in VASP, 2 runs (156 atoms): 2,938 to 3,283 s each on 16 vCPUs (AMD EPYC).", "LAK ground state, with core levels and field gradients, in VASP (156 atoms): 666 s on 16 vCPUs (AMD EPYC).", "HSE06 ground state, with core levels and field gradients, in VASP (156 atoms): 2,319 s on 16 vCPUs (AMD EPYC)."]}